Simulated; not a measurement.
{"formula": "TlCdO(PO4)", "space_group": "C2/c", "property": "spin–orbit splittings at the band edges", "method": {"name": "r²SCAN with spin–orbit coupling", "program": "dft", "known_error": "In our tests on 11 semiconductors with no atom heavier than tellurium, r²SCAN's split-off energies were typically 5% under the measured ones (in Carrier and Wei, arXiv:cond-mat/0403409), while its gaps are usually too narrow, and its spin splittings have had only one test against measurement (Sakano et al., arXiv:1205.3005)."}, "notes": ["The bands, and so the gap, were made self-consistent with spin–orbit coupling, with no atom moved.", "The crystal has an inversion, which with time reversal keeps every level twofold, so no band's spins are split.", "Coordinates of k are in the reciprocal axes of the conventional cell.", "The remaining notes are on the crystal's structure and ground state.", "The gap of an oxide of Zn, Cd, In or tetravalent Sn in r²SCAN is often half the real one."], "structure": {"cell": {"a": 7.022, "b": 8.961, "c": 7.18, "beta": 111.07}, "sites": [["Tl", "4a", 0, 0, 0], ["Cd", "4e", 0, 0.343, 0.25], ["P", "4e", 0, 0.6689, 0.25], ["O", "4e", 0, 0.108, 0.25], ["O", "8f", 0.1171, 0.233, 0.6501], ["O", "8f", 0.1461, 0.4381, 0.9086]], "relaxed_in": "r²SCAN", "starting_structure": "a calculated one from the Alexandria database"}, "values": {"r²SCAN_gap_without_the_coupling_eV": 1.7, "r²SCAN_gap_with_the_coupling_eV": 1.69, "valence_top_at": "zone-boundary point k = (0, 1, 0)", "conduction_bottom_at": "Γ", "valence_spin_splitting_meV": 0, "valence_spin_splitting_coefficient_α_eV_Å": 0, "conduction_spin_splitting_meV": 0, "conduction_spin_splitting_coefficient_α_eV_Å": 0}, "ground_state": {"method": "r²SCAN", "program": "dft", "energy_above_hull_meV_per_atom": 43, "magnetic_order": "none"}, "notes_on_the_results": {"notes": ["Without the coupling, neither edge is a threefold level that lies clear of the other bands, so no split-off energy is given."]}, "run_times": {"this_property": ["r²SCAN+SOC single point with band energies (16 atoms, 45 k-points, with a search for the band edges over many further k-points): 19 s on 16 vCPUs (Intel Xeon)."]}}